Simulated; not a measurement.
{"formula": "SrCrO4", "space_group": "P2_1/c", "property": "relaxed structure and ground state", "method": {"name": "r²SCAN0", "program": "dft", "in_general": "The crystal is relaxed with density functional theory in a plane-wave PAW code, using r²SCAN0, a hybrid of r²SCAN with a quarter of exact exchange, with spin. DFT starts from a learned potential's guess (PET-MAD or PET-OMat) where that lies near the starting structure, and from the starting structure too where the guess goes far. A few collinear magnetic orders are tried wherever a moment survives, and the relaxation keeps the starting symmetry unless such an order lowers it. All this is at 0 K, for perfectly ordered crystals, without zero-point energy, spin–orbit coupling, a Hubbard U or long-range dispersion forces. Here r²SCAN relaxes each crystal first and searches its magnetic orders. r²SCAN0 then relaxes it again on a coarser k-mesh, and its energy is corrected to the usual mesh by the change that r²SCAN shows between the two. In HSE06, where we tested it, that leaves an error of about 2 meV per atom in an insulator, and up to 20 in a metal. Where both functionals give a crystal no moments and a gap of over 0.15 eV, and r²SCAN shows that the coarser mesh displaces its structure, that is corrected in the same way."}, "values": {"volume_Å3_per_atom": 14.11, "density_g_per_cm3": 3.99, "formation_energy_eV_per_atom": -2.261, "band_gap_eV": 5.49, "least_direct_gap_eV": 5.52, "magnetic_order": "none"}, "structure": {"cell": {"a": 6.705, "b": 7.352, "c": 8.553, "beta": 126.55}, "sites": [["Sr", "4e", 0.1719, 0.1575, 0.2735], ["Cr", "4e", 0.311, 0.6647, 0.1969], ["O", "4e", 0.1204, 0.6638, 0.6202], ["O", "4e", 0.2005, 0.5051, 0.2557], ["O", "4e", 0.3294, 0.6021, 0.0254], ["O", "4e", 0.4111, 0.2192, 0.1232]], "relaxed_in": "r²SCAN0", "starting_structure": "a measured one from the Crystallography Open Database", "before_relaxation": {"space_group": "P2_1/c", "cell": {"a": 6.741, "b": 7.375, "c": 8.591, "beta": 126.77}, "sites": [["Sr", "4e", 0.1699, 0.159, 0.2719], ["Cr", "4e", 0.3108, 0.6649, 0.1977], ["O", "4e", 0.1177, 0.6627, 0.6201], ["O", "4e", 0.2022, 0.5055, 0.2584], ["O", "4e", 0.3275, 0.6012, 0.0256], ["O", "4e", 0.4105, 0.2179, 0.1224]]}}, "measured": ["Measured at an unlisted temperature: a = 6.741 Å, b = 7.375 Å, c = 8.591 Å and β = 126.77° (Effenberger and Pertlik, Zeitschrift für Kristallographie, 1986; COD 9014695). The relaxed volume is 1.0% smaller. In the measured cell, the relaxed fractional coordinates put every atom within 0.02 Å of its measured place."], "notes_on_the_results": {"notes": ["Relaxed SrCrO₄: space group P2_1/c, 24 atoms in the primitive cell, 14.11 Å³ per atom, 3.99 g/cm³", "Neighbours: Sr has 9 O at 2.57 to 2.92 Å [1 more O at 3.27 Å]. Cr has 4 O (2 at 1.61, 1 at 1.62 and 1 at 1.63 Å) [CrO₄ tetrahedron, angles 106 to 112°]. O1 has 1 Cr at 1.63 Å and 3 Sr (1 at 2.62, 1 at 2.71 and 1 at 2.92 Å). O2 has 1 Cr at 1.62 Å and 2 Sr at 2.57 and 2.61 Å. O3 has 1 Cr at 1.61 Å and 2 Sr at 2.59 and 2.73 Å. O4 has 1 Cr at 1.61 Å and 2 Sr at 2.57 and 2.62 Å. The shortest Sr–Cr distance is 3.32 Å.", "Formation energy: −2.261 eV per atom, from fcc Sr (space group Fm-3m, ferromagnetic in the lowest state that our search found in r²SCAN0, unlike the real metal), antiferromagnetic bcc Cr (space group Im-3m) and O₂ molecules.", "Magnetism: no moments. No lower state with moments came from a search in r²SCAN, or from a start with high spins in r²SCAN0.", "r²SCAN had relaxed the crystal to 14.32 Å³ per atom.", "Band gap (r²SCAN0): 5.49 eV, indirect, from the zone-boundary point k = (0.5, 0, 0) to a point near k = (0.25, 0.2, 0.18). At their nearest, the two edges' k-points lie 0.29 Å⁻¹ apart. The least direct gap is 5.52 eV, at a point near k = (0.5, 0.09, 0). On this structure r²SCAN's gap is 3.32 eV, from the zone-boundary point k = (0.5, 0, 0) to a point near k = (0.15, 0.14, 0.17), and its least direct gap is 3.34 eV. Here k is in the reciprocal axes of the conventional cell."]}, "run_times": {"this_calculation": ["The learned potential PET-OMat, first guess at the structure, which DFT may not use (24 atoms): 11 s on 4 vCPUs (AMD EPYC).", "r²SCAN single point, 3 runs (24 atoms): from 9 s to 16 s (both of those: 126 k-points) on 16 vCPUs (AMD EPYC), summing to 35 s.", "r²SCAN single point (24 atoms, 12 k-points): 11 s on 4 vCPUs (Intel Xeon).", "r²SCAN relaxation (24 atoms, 36 k-points, 6 steps): 12 s on 16 vCPUs (AMD EPYC).", "r²SCAN0 single point, 2 runs (24 atoms, 12 k-points): 25 s (spin-polarised) and 27 s on 16 vCPUs (AMD EPYC).", "PBEsol+U single point (24 atoms, 8 k-points, spin-polarised): 19 s on 4 vCPUs (Intel Xeon Platinum 8488C).", "r²SCAN0 single point (24 atoms, 12 k-points, spin-polarised): 1.8 min on 16 vCPUs (AMD EPYC).", "r²SCAN0 relaxation (24 atoms, 12 k-points, 6 steps): 40 s on 16 vCPUs (AMD EPYC).", "r²SCAN single point with band energies, 2 runs (24 atoms, 36 k-points): 12 s (bands at 54 k-points) and 18 s (bands at 90 k-points) on 16 vCPUs.", "r²SCAN single point with band energies (24 atoms, 36 k-points, bands at 8 k-points): 22 s on 4 vCPUs (Intel Xeon).", "r²SCAN0 single point with band energies (24 atoms, 20 k-points, bands at 6 k-points): 25 s on 16 vCPUs (AMD EPYC).", "Together these used 85 vCPU-minutes."]}}